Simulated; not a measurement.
{"material": "TaPd₂ on GaAs(110)", "family": "metallic compounds on III–V and II–VI semiconductors", "design": {"semiconductor": "GaAs", "face": "(110)", "contact": "TaPd2"}, "name": "TaPd₂ on GaAs(110)", "semiconductor": "GaAs", "semiconductor_face": "(110)", "contact": "TaPd2", "contact_structure": "relaxed from COD 1523675", "contact_space_group": "Immm", "spin": "none, so any magnetic order is left out", "terminating_element": null, "segregated_element": null, "method": "Periodic cells of alternating semiconductor and contact, each with two interfaces and its own orientation of the contact, which takes the strain. The learned potential PET-MAD chose each cell's endings and arrangement. Our DFT code then relaxed all but the semiconductor's middle in r²SCAN (PAW, 480 eV). A barrier joins r²SCAN's Fermi level to the bulk's HSE06 band edges through the electrostatic potential in that middle, with spin–orbit coupling in the valence edge. It and the interface energy are means of the cell's two interfaces. The interface energy is against the bulk semiconductor and the strained contact, whose strain energy is the learned potential's, at the chemical potentials given, which are in the middle of any range that is left free, and against the pure element for any added atoms. That with no reservoir has each cell at the potentials that favour it least, of those that the two crystals allow. A relaxation has settled once its forces are under 0.12 eV/Å and the next step promises under 0.03 eV, or once they are under 0.35 eV/Å and two steps have gained under 0.03 eV.", "check_against_measurements": {"summary": "This method failed its comparison with measurements on such contacts. Against 47 published barriers of cleanly laid contacts on III–V crystals, nearly all pure metals and two on an antimony-covered face, it was 0.30 eV off (root mean square), and 0.19 eV too low on average. The difference between two contacts on one crystal was 0.22 eV off, which is worse than the 0.17 eV of predicting none, though the difference between two semiconductors under one metal did beat that. These compounds, the ordered alloys and interface energies are unchecked. So these values are this method's, and aren't known to be a real contact's.", "properties": {}}, "notes": ["arsenic's chemical potential is against its layers as r²SCAN relaxed them, which lie much further apart than in grey arsenic", "every interface is clean and at 0 K; the search lets the outer 3 to 4 Å of each crystal mix, which for a reactive metal can take up most or all of the contact, as that may be only 11 Å thick", "the search is short and can miss the lowest arrangement, and the barriers have no image lowering or band bending", "the k-mesh is shifted to leave out the zone's centre, so states at a band's very edge aren't sampled; a negative barrier means that the Fermi level lies in the band, and its size is rough", "VASP supplied the band edges' small steps from the k-mesh to the true extrema, and the spin–orbit shift"], "caution": "Some of these results are doubtful; see the notes after them.", "electron_barrier_eV": 0.57, "hole_barrier_eV": 0.65, "hse06_band_gap_eV": 1.23, "interface_energy_J_per_m2": 0.68, "interface_energy_with_no_reservoir_J_per_m2": 1.45, "values_are": "means over the cells", "cells_without_a_result": 0, "barrier_standard_error_eV": 0.08, "barrier_standard_error_is": "from the 0.14 eV by which such a contact's cells usually scatter", "chemical_potentials_against_the_elements_eV": {"Ga": -0.45, "As": -0.45, "Ta": -0.7, "Pd": -0.35}, "cells": [{"contact_face": "(001)", "contact_strains_percent": [4.7, -1.6], "area_angstrom2": 45.5, "formula": "As23Ga28Pd33Ta12", "electron_barrier_eV": 0.66, "hole_barrier_eV": 0.57, "interface_energy_J_per_m2": 0.58, "k_mesh": [4, 4, 1], "largest_force_eV_per_angstrom": 0.067, "relaxation_settled": true, "thickest_mixed_layer_angstrom": 0.4, "contact_atoms": 45, "contact_atoms_over_3.6_angstrom_from_the_semiconductors": 29, "structure_from_the_learned_potential": {"lattice_angstrom": [[4.01, 5.671, 0.0], [-4.01, 5.671, 0.0], [-1.235, 2.436, 40.359]], "species": ["Ta", "Ta", "Ta", "Ta", "Pd", "Pd", "Pd", "Pd", "Pd", "Pd", "Pd", "Pd", "Ga", "Ga", "As", "Ga", "As", "As", "Ga", "Ga", "Ga", "Ga", "As", "As", "Ga", "As", "Ga", "As", "Ga", "As", "Ga", "As", "Ga", "As", "Ga", "As", "Ga", "As", "Ga", "As", "Ga", "As", "Ga", "As", "Ga", "As", "Ga", "As", "Ga", "As", "Ga", "As", "As", "As", "Ga", "Ga", "Ga", "Ga", "As", "As", "Pd", "Ga", "Ga", "Ga", "Pd", "Pd", "Pd", "Pd", "Pd", "Pd", "Pd", "Pd", "Ta", "Ta", "Ta", "Ta", "Pd", "Pd", "Pd", "Pd", "Pd", "Pd", "Pd", "Pd", "Ta", "Ta", "Ta", "Ta", "Pd", "Pd", "Pd", "Pd", "Pd", "Pd", "Pd", "Pd"], "cartesian_positions_angstrom": [[-0.794, 8.976, -16.082], [-0.799, 3.305, -16.081], [3.214, 6.142, -16.068], [-0.801, 6.138, -16.067], [1.215, 1.899, -14.752], [-2.794, 4.73, -14.742], [1.204, 7.53, -14.743], [1.218, 4.731, -14.748], [-0.79, 3.317, -13.27], [-0.808, 8.994, -13.24], [-0.818, 6.142, -13.211], [3.226, 6.15, -13.183], [1.241, 7.646, -12.25], [1.236, 2.013, -12.248], [-2.922, 4.656, -12.228], [1.131, 4.712, -12.219], [-1.915, 7.097, -9.994], [2.032, 7.094, -9.971], [0.089, 5.588, -10.064], [0.092, 11.384, -9.999], [-2.02, 8.522, -8.002], [1.997, 8.531, -7.993], [-0.014, 9.915, -8.04], [-0.014, 4.244, -8.025], [0.0, 0.0, -6.015], [-2.005, 7.088, -6.015], [0.0, 5.671, -6.015], [2.005, 7.088, -6.015], [2.005, 2.835, -4.01], [0.0, 9.924, -4.01], [-2.005, 2.835, -4.01], [0.0, 4.253, -4.01], [-4.01, 5.671, -2.005], [-2.005, 7.088, -2.005], [0.0, 5.671, -2.005], [2.005, 7.088, -2.005], [2.005, 2.835, 0.0], [0.0, 9.924, 0.0], [-2.005, 2.835, 0.0], [0.0, 4.253, 0.0], [0.0, 0.0, 2.005], [-2.005, 7.088, 2.005], [0.0, 5.671, 2.005], [2.005, 7.088, 2.005], [-2.005, 8.506, 4.01], [0.0, 9.924, 4.01], [-2.005, 2.835, 4.01], [0.0, 4.253, 4.01], [0.0, 0.0, 6.015], [-2.005, 7.088, 6.015], [0.0, 5.671, 6.015], [2.005, 7.088, 6.015], [0.0, 4.215, 7.978], [-0.001, 9.885, 7.989], [2.001, 8.472, 8.061], [-2.001, 8.47, 8.061], [-0.011, 5.557, 9.954], [-0.006, 11.186, 10.021], [2.026, 7.142, 10.147], [-2.046, 7.142, 10.145], [-0.02, 7.253, 11.786], [-0.022, 9.83, 12.101], [-0.027, 1.626, 12.136], [-0.024, 4.462, 12.176], [-2.067, 8.59, 13.133], [2.016, 8.591, 13.143], [2.023, 5.751, 13.21], [-2.074, 5.751, 13.208], [-0.026, 7.168, 14.608], [-0.029, 10.0, 14.625], [-0.026, 4.317, 14.645], [-0.026, 1.497, 14.673], [1.964, 8.583, 15.952], [-2.02, 8.581, 15.952], [-2.026, 5.744, 15.957], [1.97, 5.745, 15.958], [-0.026, 7.163, 17.358], [-0.026, 10.001, 17.356], [-0.026, 1.494, 17.368], [-0.026, 4.326, 17.36], [-2.028, 8.582, 18.745], [1.978, 5.745, 18.747], [1.977, 8.582, 18.746], [-2.03, 5.745, 18.746], [-0.027, 4.322, 20.126], [-0.027, 7.159, 20.122], [-0.027, 9.997, 20.126], [-0.027, 1.49, 20.127], [-2.029, 8.578, 21.51], [1.98, 5.743, 21.508], [1.979, 8.579, 21.512], [-2.031, 5.744, 21.508], [-0.025, 4.327, 22.893], [-0.024, 7.162, 22.891], [-0.026, 9.997, 22.897], [-0.026, 1.492, 22.898]]}, "structure_relaxed_in_r2scan": {"lattice_angstrom": [[4.01, 5.671, 0.0], [-4.01, 5.671, 0.0], [-1.233, 2.428, 40.349]], "species": ["Ta", "Ta", "Ta", "Ta", "Pd", "Pd", "Pd", "Pd", "Pd", "Pd", "Pd", "Pd", "Ga", "Ga", "As", "Ga", "As", "As", "Ga", "Ga", "Ga", "Ga", "As", "As", "Ga", "As", "Ga", "As", "Ga", "As", "Ga", "As", "Ga", "As", "Ga", "As", "Ga", "As", "Ga", "As", "Ga", "As", "Ga", "As", "Ga", "As", "Ga", "As", "Ga", "As", "Ga", "As", "As", "As", "Ga", "Ga", "Ga", "Ga", "As", "As", "Pd", "Ga", "Ga", "Ga", "Pd", "Pd", "Pd", "Pd", "Pd", "Pd", "Pd", "Pd", "Ta", "Ta", "Ta", "Ta", "Pd", "Pd", "Pd", "Pd", "Pd", "Pd", "Pd", "Pd", "Ta", "Ta", "Ta", "Ta", "Pd", "Pd", "Pd", "Pd", "Pd", "Pd", "Pd", "Pd"], "cartesian_positions_angstrom": [[-0.794, 8.991, -16.086], [-0.803, 3.313, -16.101], [3.217, 6.147, -16.084], [-0.807, 6.152, -16.089], [1.212, 1.905, -14.74], [-2.792, 4.733, -14.712], [1.207, 7.543, -14.728], [1.2, 4.742, -14.762], [-0.771, 3.32, -13.309], [-0.823, 8.997, -13.267], [-0.823, 6.154, -13.241], [3.201, 6.173, -13.214], [1.292, 7.699, -12.247], [1.286, 2.024, -12.243], [-3.003, 4.659, -12.19], [1.079, 4.712, -12.259], [-1.936, 7.067, -9.974], [2.027, 7.083, -9.958], [0.086, 5.57, -10.073], [0.071, 11.352, -9.982], [-2.015, 8.515, -8.0], [2.008, 8.528, -7.99], [-0.01, 9.906, -8.009], [-0.003, 4.246, -8.006], [0.0, 0.0, -6.015], [-2.005, 7.088, -6.015], [0.0, 5.671, -6.015], [2.005, 7.088, -6.015], [2.005, 2.835, -4.01], [0.0, 9.924, -4.01], [-2.005, 2.835, -4.01], [0.0, 4.253, -4.01], [-4.01, 5.671, -2.005], [-2.005, 7.088, -2.005], [0.0, 5.671, -2.005], [2.005, 7.088, -2.005], [2.005, 2.835, 0.0], [0.0, 9.924, 0.0], [-2.005, 2.835, 0.0], [0.0, 4.253, 0.0], [0.0, 0.0, 2.005], [-2.005, 7.088, 2.005], [0.0, 5.671, 2.005], [2.005, 7.088, 2.005], [-2.005, 8.506, 4.01], [0.0, 9.924, 4.01], [-2.005, 2.835, 4.01], [0.0, 4.253, 4.01], [0.0, 0.0, 6.015], [-2.005, 7.088, 6.015], [0.0, 5.671, 6.015], [2.005, 7.088, 6.015], [0.001, 4.206, 7.952], [0.001, 9.86, 7.959], [2.01, 8.461, 8.063], [-2.008, 8.461, 8.062], [-0.011, 5.55, 9.949], [-0.006, 11.16, 10.017], [2.042, 7.105, 10.122], [-2.056, 7.107, 10.122], [-0.019, 7.278, 11.788], [-0.026, 9.826, 12.137], [-0.031, 1.686, 12.112], [-0.025, 4.475, 12.191], [-2.067, 8.602, 13.169], [2.012, 8.602, 13.179], [2.018, 5.761, 13.207], [-2.072, 5.761, 13.199], [-0.029, 7.193, 14.593], [-0.027, 10.006, 14.627], [-0.027, 4.367, 14.647], [-0.026, 1.518, 14.647], [1.963, 8.589, 15.971], [-2.018, 8.591, 15.971], [-2.031, 5.763, 15.966], [1.977, 5.765, 15.966], [-0.027, 7.178, 17.346], [-0.027, 10.012, 17.357], [-0.027, 1.52, 17.357], [-0.027, 4.341, 17.364], [-2.031, 8.583, 18.737], [1.982, 5.761, 18.739], [1.978, 8.585, 18.74], [-2.035, 5.762, 18.738], [-0.025, 4.338, 20.122], [-0.023, 7.169, 20.121], [-0.028, 10.001, 20.125], [-0.027, 1.5, 20.12], [-2.036, 8.58, 21.505], [1.986, 5.753, 21.509], [1.983, 8.582, 21.509], [-2.038, 5.754, 21.501], [-0.032, 4.34, 22.882], [-0.019, 7.166, 22.879], [-0.034, 9.997, 22.886], [-0.026, 1.494, 22.9]]}}, {"contact_face": "(001)", "contact_strains_percent": [4.7, -1.6], "area_angstrom2": 68.2, "formula": "As37Ga41Pd48Ta18", "electron_barrier_eV": 0.53, "hole_barrier_eV": 0.7, "interface_energy_J_per_m2": 0.73, "k_mesh": [4, 4, 1], "largest_force_eV_per_angstrom": 0.073, "relaxation_settled": true, "thickest_mixed_layer_angstrom": 0.0, "contact_atoms": 66, "contact_atoms_over_3.6_angstrom_from_the_semiconductors": 42, "structure_from_the_learned_potential": {"lattice_angstrom": [[4.01, 5.671, 0.0], [-8.019, 5.671, 0.0], [2.649, 0.932, 40.33]], "species": ["Ta", "Ta", "Ta", "Ta", "Ta", "Ta", "Pd", "Pd", "Pd", "Pd", "Pd", "Pd", "Pd", "Pd", "Pd", "Pd", "Pd", "Pd", "Ga", "Ga", "As", "Ga", "As", "Ga", "Ga", "As", "As", "As", "Ga", "Ga", "Ga", "Ga", "Ga", "As", "As", "As", "Ga", "As", "Ga", "As", "Ga", "As", "Ga", "As", "Ga", "As", "Ga", "As", "Ga", "As", "Ga", "As", "Ga", "As", "Ga", "As", "Ga", "As", "Ga", "As", "Ga", "As", "Ga", "As", "Ga", "As", "Ga", "As", "Ga", "As", "Ga", "As", "Ga", "As", "Ga", "As", "Ga", "As", "As", "As", "As", "Ga", "Ga", "Ga", "Ga", "Ga", "As", "As", "As", "Ga", "Ga", "As", "Ga", "As", "Ga", "Ga", "Pd", "Pd", "Pd", "Pd", "Pd", "Pd", "Pd", "Pd", "Pd", "Pd", "Pd", "Pd", "Ta", "Ta", "Ta", "Ta", "Ta", "Ta", "Pd", "Pd", "Pd", "Pd", "Pd", "Pd", "Pd", "Pd", "Pd", "Pd", "Pd", "Pd", "Ta", "Ta", "Ta", "Ta", "Ta", "Ta", "Pd", "Pd", "Pd", "Pd", "Pd", "Pd", "Pd", "Pd", "Pd", "Pd", "Pd", "Pd"], "cartesian_positions_angstrom": [[-5.604, 8.266, -16.053], [-4.253, 4.459, -16.04], [-2.917, 9.194, -16.053], [-0.271, 1.628, -16.017], [1.079, 6.358, -15.976], [-1.577, 5.413, -15.991], [-6.225, 5.909, -14.725], [-3.614, 6.825, -14.7], [3.099, 4.913, -14.678], [-0.941, 7.821, -14.672], [-2.31, 3.056, -14.642], [0.444, 3.956, -14.643], [-0.24, 1.608, -13.281], [-1.592, 5.447, -13.263], [-2.904, 9.218, -13.248], [1.07, 6.34, -13.139], [-4.157, 4.518, -12.665], [-5.65, 8.241, -12.524], [-6.27, 5.802, -12.27], [-3.48, 6.976, -12.251], [3.27, 4.933, -12.18], [-0.908, 7.876, -12.156], [0.187, 4.049, -12.11], [-2.204, 2.975, -12.07], [-4.095, 5.326, -10.217], [-5.882, 7.175, -10.086], [-1.986, 6.97, -10.04], [1.939, 7.245, -9.974], [0.091, 5.591, -10.033], [-4.03, 11.589, -9.917], [-2.011, 8.483, -8.046], [-5.994, 8.543, -7.992], [-2.031, 2.875, -7.944], [-3.99, 9.954, -8.079], [-4.03, 4.237, -8.028], [0.007, 4.231, -8.01], [-4.01, 5.671, -6.015], [-2.005, 7.088, -6.015], [0.0, 0.0, -6.015], [-6.015, 7.088, -6.015], [0.0, 5.671, -6.015], [-2.005, 1.418, -6.015], [-2.005, 8.506, -4.01], [-4.01, 4.253, -4.01], [2.005, 2.835, -4.01], [-4.01, 9.924, -4.01], [-2.005, 2.835, -4.01], [0.0, 4.253, -4.01], [-4.01, 5.671, -2.005], [-2.005, 7.088, -2.005], [0.0, 0.0, -2.005], [-6.015, 7.088, -2.005], [0.0, 5.671, -2.005], [-2.005, 1.418, -2.005], [-2.005, 8.506, 0.0], [-4.01, 4.253, 0.0], [2.005, 2.835, 0.0], [-4.01, 9.924, 0.0], [-2.005, 2.835, 0.0], [0.0, 4.253, 0.0], [-4.01, 5.671, 2.005], [-2.005, 7.088, 2.005], [0.0, 0.0, 2.005], [-6.015, 7.088, 2.005], [0.0, 5.671, 2.005], [-2.005, 1.418, 2.005], [-2.005, 8.506, 4.01], [-4.01, 4.253, 4.01], [2.005, 2.835, 4.01], [-4.01, 9.924, 4.01], [-2.005, 2.835, 4.01], [0.0, 4.253, 4.01], [-4.01, 5.671, 6.015], [-2.005, 7.088, 6.015], [0.0, 0.0, 6.015], [-6.015, 7.088, 6.015], [0.0, 5.671, 6.015], [-2.005, 1.418, 6.015], [0.004, 4.231, 8.012], [-4.035, 4.233, 8.028], [-3.992, 9.954, 8.081], [-2.033, 2.875, 7.944], [-5.997, 8.545, 7.988], [-2.015, 8.48, 8.044], [-4.033, 11.591, 9.916], [0.085, 5.59, 10.034], [1.931, 7.244, 9.975], [-1.997, 6.964, 10.037], [-5.886, 7.179, 10.089], [-4.106, 5.322, 10.217], [-2.216, 2.973, 12.07], [0.178, 4.047, 12.109], [-0.918, 7.873, 12.153], [3.261, 4.929, 12.176], [-3.486, 6.97, 12.252], [-6.283, 5.793, 12.263], [-5.661, 8.234, 12.518], [-4.17, 4.514, 12.665], [1.056, 6.334, 13.139], [-2.915, 9.21, 13.251], [-1.604, 5.44, 13.264], [-0.254, 1.598, 13.281], [-2.322, 3.046, 14.64], [0.435, 3.943, 14.642], [-0.953, 7.814, 14.67], [3.085, 4.9, 14.678], [-3.624, 6.817, 14.7], [-6.234, 5.902, 14.72], [-1.592, 5.401, 15.991], [1.063, 6.344, 15.975], [-0.287, 1.615, 16.017], [-2.933, 9.187, 16.055], [-4.268, 4.45, 16.037], [-5.619, 8.257, 16.052], [-2.271, 3.036, 17.383], [-6.285, 5.888, 17.424], [-0.932, 7.754, 17.397], [0.394, 3.99, 17.381], [3.067, 4.944, 17.4], [-3.608, 6.82, 17.41], [1.066, 6.346, 18.773], [-2.943, 9.188, 18.793], [-1.608, 5.392, 18.777], [-0.27, 1.633, 18.789], [-5.615, 8.254, 18.782], [-4.281, 4.449, 18.778], [0.394, 3.985, 20.164], [-3.617, 6.817, 20.159], [-2.282, 3.028, 20.159], [3.07, 4.939, 20.172], [-6.287, 5.882, 20.172], [-0.946, 7.752, 20.162], [1.06, 6.342, 21.547], [-2.947, 9.192, 21.55], [-1.612, 5.39, 21.542], [-0.274, 1.628, 21.558], [-5.621, 8.252, 21.543], [-4.285, 4.453, 21.535], [0.397, 3.985, 22.946], [-3.618, 6.826, 22.903], [-2.274, 3.028, 22.931], [3.063, 4.938, 22.949], [-6.294, 5.886, 22.932], [-0.942, 7.759, 22.918]]}, "structure_relaxed_in_r2scan": {"lattice_angstrom": [[4.01, 5.671, 0.0], [-8.019, 5.671, 0.0], [2.649, 0.93, 40.368]], "species": ["Ta", "Ta", "Ta", "Ta", "Ta", "Ta", "Pd", "Pd", "Pd", "Pd", "Pd", "Pd", "Pd", "Pd", "Pd", "Pd", "Pd", "Pd", "Ga", "Ga", "As", "Ga", "As", "Ga", "Ga", "As", "As", "As", "Ga", "Ga", "Ga", "Ga", "Ga", "As", "As", "As", "Ga", "As", "Ga", "As", "Ga", "As", "Ga", "As", "Ga", "As", "Ga", "As", "Ga", "As", "Ga", "As", "Ga", "As", "Ga", "As", "Ga", "As", "Ga", "As", "Ga", "As", "Ga", "As", "Ga", "As", "Ga", "As", "Ga", "As", "Ga", "As", "Ga", "As", "Ga", "As", "Ga", "As", "As", "As", "As", "Ga", "Ga", "Ga", "Ga", "Ga", "As", "As", "As", "Ga", "Ga", "As", "Ga", "As", "Ga", "Ga", "Pd", "Pd", "Pd", "Pd", "Pd", "Pd", "Pd", "Pd", "Pd", "Pd", "Pd", "Pd", "Ta", "Ta", "Ta", "Ta", "Ta", "Ta", "Pd", "Pd", "Pd", "Pd", "Pd", "Pd", "Pd", "Pd", "Pd", "Pd", "Pd", "Pd", "Ta", "Ta", "Ta", "Ta", "Ta", "Ta", "Pd", "Pd", "Pd", "Pd", "Pd", "Pd", "Pd", "Pd", "Pd", "Pd", "Pd", "Pd"], "cartesian_positions_angstrom": [[-5.607, 8.276, -16.094], [-4.242, 4.449, -16.109], [-2.919, 9.209, -16.075], [-0.252, 1.617, -16.03], [1.089, 6.37, -16.023], [-1.569, 5.426, -16.026], [-6.197, 5.916, -14.739], [-3.596, 6.802, -14.74], [3.11, 4.923, -14.672], [-0.939, 7.861, -14.687], [-2.31, 3.073, -14.653], [0.458, 3.95, -14.628], [-0.237, 1.606, -13.308], [-1.599, 5.453, -13.301], [-2.941, 9.195, -13.282], [1.063, 6.355, -13.2], [-4.159, 4.507, -12.651], [-5.692, 8.238, -12.456], [-6.294, 5.78, -12.314], [-3.526, 6.945, -12.318], [3.258, 4.928, -12.154], [-0.946, 7.884, -12.177], [0.134, 4.07, -12.087], [-2.212, 2.94, -12.085], [-4.127, 5.342, -10.202], [-5.889, 7.171, -10.025], [-1.994, 6.95, -10.04], [1.949, 7.231, -9.962], [0.093, 5.58, -10.013], [-4.011, 11.576, -9.906], [-2.006, 8.473, -8.058], [-5.995, 8.54, -7.989], [-2.031, 2.876, -7.949], [-3.989, 9.947, -8.049], [-4.032, 4.241, -8.008], [0.009, 4.231, -7.978], [-4.01, 5.671, -6.015], [-2.005, 7.088, -6.015], [0.0, 0.0, -6.015], [-6.015, 7.088, -6.015], [0.0, 5.671, -6.015], [-2.005, 1.418, -6.015], [-2.005, 8.506, -4.01], [-4.01, 4.253, -4.01], [2.005, 2.835, -4.01], [-4.01, 9.924, -4.01], [-2.005, 2.835, -4.01], [0.0, 4.253, -4.01], [-4.01, 5.671, -2.005], [-2.005, 7.088, -2.005], [0.0, 0.0, -2.005], [-6.015, 7.088, -2.005], [0.0, 5.671, -2.005], [-2.005, 1.418, -2.005], [-2.005, 8.506, 0.0], [-4.01, 4.253, 0.0], [2.005, 2.835, 0.0], [-4.01, 9.924, 0.0], [-2.005, 2.835, 0.0], [0.0, 4.253, 0.0], [-4.01, 5.671, 2.005], [-2.005, 7.088, 2.005], [0.0, 0.0, 2.005], [-6.015, 7.088, 2.005], [0.0, 5.671, 2.005], [-2.005, 1.418, 2.005], [-2.005, 8.506, 4.01], [-4.01, 4.253, 4.01], [2.005, 2.835, 4.01], [-4.01, 9.924, 4.01], [-2.005, 2.835, 4.01], [0.0, 4.253, 4.01], [-4.01, 5.671, 6.015], [-2.005, 7.088, 6.015], [0.0, 0.0, 6.015], [-6.015, 7.088, 6.015], [0.0, 5.671, 6.015], [-2.005, 1.418, 6.015], [0.008, 4.23, 7.976], [-4.034, 4.239, 8.005], [-3.99, 9.946, 8.047], [-2.032, 2.876, 7.948], [-5.996, 8.539, 7.988], [-2.008, 8.472, 8.057], [-4.015, 11.574, 9.904], [0.091, 5.579, 10.011], [1.946, 7.23, 9.959], [-1.998, 6.945, 10.034], [-5.892, 7.169, 10.021], [-4.134, 5.336, 10.198], [-2.218, 2.937, 12.08], [0.127, 4.065, 12.079], [-0.953, 7.878, 12.17], [3.249, 4.917, 12.144], [-3.532, 6.939, 12.309], [-6.305, 5.772, 12.304], [-5.701, 8.228, 12.455], [-4.169, 4.502, 12.644], [1.052, 6.346, 13.189], [-2.949, 9.188, 13.273], [-1.61, 5.442, 13.294], [-0.25, 1.594, 13.298], [-2.325, 3.06, 14.643], [0.445, 3.936, 14.616], [-0.952, 7.852, 14.678], [3.098, 4.911, 14.663], [-3.61, 6.793, 14.728], [-6.211, 5.908, 14.729], [-1.586, 5.415, 16.017], [1.071, 6.349, 16.01], [-0.27, 1.604, 16.017], [-2.934, 9.201, 16.064], [-4.256, 4.443, 16.097], [-5.622, 8.267, 16.083], [-2.264, 3.028, 17.393], [-6.277, 5.886, 17.438], [-0.937, 7.756, 17.406], [0.4, 3.994, 17.378], [3.078, 4.948, 17.403], [-3.611, 6.828, 17.431], [1.066, 6.341, 18.787], [-2.94, 9.193, 18.804], [-1.603, 5.388, 18.789], [-0.268, 1.635, 18.797], [-5.618, 8.264, 18.792], [-4.274, 4.448, 18.8], [0.401, 3.988, 20.169], [-3.612, 6.828, 20.178], [-2.279, 3.023, 20.178], [3.079, 4.948, 20.186], [-6.279, 5.898, 20.185], [-0.943, 7.748, 20.168], [1.069, 6.339, 21.559], [-2.945, 9.202, 21.568], [-1.607, 5.383, 21.55], [-0.273, 1.629, 21.568], [-5.615, 8.258, 21.562], [-4.283, 4.452, 21.554], [0.405, 3.978, 22.96], [-3.611, 6.821, 22.918], [-2.28, 3.028, 22.95], [3.07, 4.945, 22.978], [-6.284, 5.892, 22.955], [-0.946, 7.761, 22.924]]}}, {"contact_face": "(001)", "contact_strains_percent": [5.1, -2.1], "area_angstrom2": 90.9, "formula": "As50Ga52Pd67Ta24", "electron_barrier_eV": 0.53, "hole_barrier_eV": 0.69, "interface_energy_J_per_m2": 0.71, "rough_electron_barriers_at_the_semiconductors_upper_and_lower_faces_from_the_field_in_its_middle_eV": [0.6, 0.46], "depth_of_the_deepest_atom_whose_bonding_differs_from_the_bulks_angstrom": 4.0, "k_mesh": [4, 2, 1], "largest_force_eV_per_angstrom": 0.104, "relaxation_settled": true, "thickest_mixed_layer_angstrom": 1.8, "contact_atoms": 91, "contact_atoms_over_3.6_angstrom_from_the_semiconductors": 58, "structure_from_the_learned_potential": {"lattice_angstrom": [[-8.019, 0.0, 0.0], [-4.01, -11.341, 0.0], [-2.651, -0.634, 40.516]], "species": ["Ta", "Ta", "Ta", "Ta", "Ta", "Ta", "Ta", "Ta", "Pd", "Pd", "Pd", "Pd", "Pd", "Pd", "Pd", "Pd", "Pd", "Pd", "Pd", "Pd", "Pd", "Pd", "Pd", "Pd", "As", "Ga", "As", "Ga", "Ga", "As", "As", "Ga", "Pd", "As", "Ga", "As", "As", "As", "Ga", "Ga", "Ga", "Ga", "Ga", "Ga", "Ga", "As", "As", "As", "As", "Ga", "As", "Ga", "As", "Ga", "As", "Ga", "As", "Ga", "As", "Ga", "As", "Ga", "As", "Ga", "As", "Ga", "As", "Ga", "As", "Ga", "As", "Ga", "As", "Ga", "As", "Ga", "As", "Ga", "As", "Ga", "As", "Ga", "As", "Ga", "As", "Ga", "As", "Ga", "As", "Ga", "As", "Ga", "As", "Ga", "As", "Ga", "As", "Ga", "As", "Ga", "As", "Ga", "As", "Ga", "As", "As", "As", "As", "As", "Ga", "Ga", "Ga", "Ga", "Ga", "As", "Ga", "Ga", "As", "As", "Ga", "As", "Pd", "Pd", "Ga", "Ga", "Ga", "As", "Ga", "As", "Pd", "Pd", "Pd", "Pd", "Pd", "Pd", "Pd", "Pd", "Pd", "Pd", "Pd", "Pd", "Pd", "Pd", "Pd", "Pd", "Ta", "Ta", "Ta", "Ta", "Ta", "Ta", "Ta", "Ta", "Pd", "Pd", "Pd", "Pd", "Pd", "Pd", "Pd", "Pd", "Pd", "Pd", "Pd", "Pd", "Pd", "Pd", "Pd", "Pd", "Ta", "Ta", "Ta", "Ta", "Ta", "Ta", "Ta", "Ta", "Pd", "Pd", "Pd", "Pd", "Pd", "Pd", "Pd", "Pd", "Pd", "Pd", "Pd", "Pd", "Pd", "Pd", "Pd", "Pd"], "cartesian_positions_angstrom": [[-4.479, -6.633, -16.265], [-5.43, -3.721, -16.202], [-3.469, -9.465, -16.261], [-6.448, -0.91, -16.259], [-6.962, -10.844, -16.234], [-7.986, -7.941, -16.216], [-1.946, -2.43, -16.221], [-8.945, -5.194, -16.172], [-0.686, -0.254, -14.924], [-9.232, -10.131, -14.919], [-4.188, -1.615, -14.885], [-5.719, -8.702, -14.874], [-10.336, -7.31, -14.847], [-7.65, -3.057, -14.855], [-3.265, -4.557, -14.839], [-6.552, -5.823, -14.777], [-8.932, -5.2, -13.411], [-8.025, -8.11, -13.426], [-6.96, -10.831, -13.374], [-1.936, -2.337, -13.372], [-3.517, -9.402, -13.37], [-6.429, -0.918, -13.354], [-5.348, -3.649, -13.148], [-4.509, -6.526, -12.709], [-0.65, -0.265, -12.454], [-9.287, -10.084, -12.393], [-10.22, -7.363, -12.357], [-3.046, -4.351, -12.336], [-7.636, -3.112, -12.318], [-6.96, -6.272, -12.251], [-4.17, -1.473, -12.284], [-5.794, -8.772, -12.241], [-1.098, -2.07, -10.668], [-6.01, -3.983, -10.153], [-4.26, -5.776, -10.237], [-2.028, -4.365, -10.018], [-9.928, -10.052, -9.998], [-6.042, -9.814, -9.965], [-7.876, -5.554, -9.966], [-3.916, -0.125, -9.985], [-0.027, 0.137, -9.86], [-10.0, -8.481, -8.053], [-2.054, -2.883, -8.006], [-6.014, -2.826, -8.01], [-6.002, -8.455, -7.955], [-4.006, -7.067, -8.105], [-7.995, -7.066, -8.041], [-8.052, -1.468, -8.007], [-3.998, -1.464, -7.973], [-8.019, -5.671, -6.015], [-10.024, -9.924, -6.015], [-4.01, -5.671, -6.015], [-6.015, -9.924, -6.015], [-4.01, 0.0, -6.015], [-6.015, -4.253, -6.015], [0.0, 0.0, -6.015], [-2.005, -4.253, -6.015], [-6.015, -2.835, -4.01], [-8.019, -7.088, -4.01], [-2.005, -2.835, -4.01], [-4.01, -7.088, -4.01], [-6.015, -8.506, -4.01], [-4.01, -1.418, -4.01], [-10.024, -8.506, -4.01], [-8.019, -1.418, -4.01], [-4.01, 0.0, -2.005], [-6.015, -4.253, -2.005], [0.0, 0.0, -2.005], [-2.005, -4.253, -2.005], [-4.01, -5.671, -2.005], [-6.015, -9.924, -2.005], [-8.019, -5.671, -2.005], [-10.024, -9.924, -2.005], [-6.015, -8.506, 0.0], [-4.01, -1.418, 0.0], [-10.024, -8.506, 0.0], [-8.019, -1.418, 0.0], [-2.005, -2.835, 0.0], [-4.01, -7.088, 0.0], [-6.015, -2.835, 0.0], [-8.019, -7.088, 0.0], [-4.01, -5.671, 2.005], [-6.015, -9.924, 2.005], [-8.019, -5.671, 2.005], [-10.024, -9.924, 2.005], [0.0, 0.0, 2.005], [-2.005, -4.253, 2.005], [-4.01, 0.0, 2.005], [-6.015, -4.253, 2.005], [-2.005, -2.835, 4.01], [-4.01, -7.088, 4.01], [-6.015, -2.835, 4.01], [-8.019, -7.088, 4.01], [-10.024, -8.506, 4.01], [-8.019, -1.418, 4.01], [-6.015, -8.506, 4.01], [-4.01, -1.418, 4.01], [0.0, 0.0, 6.015], [-2.005, -4.253, 6.015], [-4.01, 0.0, 6.015], [-6.015, -4.253, 6.015], [-8.019, -5.671, 6.015], [-10.024, -9.924, 6.015], [-4.01, -5.671, 6.015], [-6.015, -9.924, 6.015], [-4.026, -1.446, 7.953], [-8.058, -1.417, 8.028], [-4.001, -7.091, 8.073], [-7.946, -7.073, 8.079], [-2.025, -2.81, 7.924], [-6.058, -2.779, 7.916], [-5.956, -8.542, 8.07], [-9.973, -8.471, 8.07], [-3.961, -0.026, 9.894], [-2.111, -4.282, 9.838], [-7.998, -5.521, 10.003], [-4.076, -5.7, 10.12], [-9.897, -9.867, 10.153], [-5.934, -9.946, 10.161], [-0.465, -0.734, 10.337], [-6.136, -3.796, 10.123], [-5.938, -5.631, 11.705], [-3.778, -10.205, 11.68], [-8.416, -9.293, 12.042], [-6.874, -2.306, 12.005], [-4.852, -7.895, 12.102], [-3.487, -1.108, 12.11], [-2.286, -3.541, 12.116], [-9.208, -6.489, 12.171], [-1.048, -1.416, 12.796], [-6.197, -10.067, 12.996], [-3.494, -5.765, 13.022], [-4.666, -3.119, 13.1], [-8.06, -4.412, 13.095], [-5.667, -0.223, 13.032], [-7.177, -7.418, 13.251], [-10.535, -8.431, 13.23], [-3.809, -10.655, 14.546], [-5.859, -5.222, 14.58], [-6.95, -2.288, 14.57], [-3.352, -0.892, 14.57], [-2.261, -3.6, 14.606], [-8.437, -9.542, 14.614], [-4.846, -7.948, 14.638], [-9.326, -6.393, 14.682], [-4.623, -3.051, 15.904], [-6.111, -10.086, 15.909], [-3.595, -5.754, 15.954], [-5.643, -0.22, 15.911], [-8.065, -4.38, 15.962], [-10.581, -8.573, 15.975], [-1.087, -1.456, 15.944], [-7.139, -7.346, 15.988], [-4.838, -7.928, 17.358], [-9.344, -6.46, 17.365], [-5.888, -5.193, 17.337], [-3.379, -0.9, 17.304], [-3.806, -10.686, 17.307], [-8.392, -9.443, 17.33], [-2.307, -3.626, 17.328], [-6.864, -2.284, 17.302], [-10.576, -8.582, 18.758], [-7.142, -7.31, 18.756], [-3.589, -5.777, 18.749], [-1.061, -1.486, 18.718], [-5.624, -0.19, 18.729], [-6.109, -10.092, 18.716], [-8.088, -4.364, 18.758], [-4.628, -3.041, 18.714], [-8.373, -9.407, 20.119], [-4.853, -7.944, 20.123], [-9.355, -6.473, 20.147], [-6.853, -2.27, 20.111], [-3.357, -0.903, 20.097], [-3.837, -10.714, 20.111], [-5.867, -5.171, 20.132], [-2.335, -3.649, 20.118], [-10.589, -8.58, 21.514], [-7.139, -7.278, 21.511], [-3.586, -5.802, 21.531], [-1.061, -1.522, 21.493], [-5.611, -0.158, 21.484], [-6.122, -10.094, 21.498], [-8.083, -4.363, 21.52], [-4.62, -3.043, 21.494], [-8.387, -9.391, 22.918], [-4.864, -7.952, 22.913], [-9.341, -6.46, 22.96], [-6.827, -2.25, 22.92], [-3.371, -0.904, 22.886], [-3.824, -10.72, 22.891], [-5.862, -5.161, 22.934], [-2.326, -3.662, 22.914]]}, "structure_relaxed_in_r2scan": {"lattice_angstrom": [[-8.019, 0.0, 0.0], [-4.01, -11.341, 0.0], [-2.654, -0.616, 40.504]], "species": ["Ta", "Ta", "Ta", "Ta", "Ta", "Ta", "Ta", "Ta", "Pd", "Pd", "Pd", "Pd", "Pd", "Pd", "Pd", "Pd", "Pd", "Pd", "Pd", "Pd", "Pd", "Pd", "Pd", "Pd", "As", "Ga", "As", "Ga", "Ga", "As", "As", "Ga", "Pd", "As", "Ga", "As", "As", "As", "Ga", "Ga", "Ga", "Ga", "Ga", "Ga", "Ga", "As", "As", "As", "As", "Ga", "As", "Ga", "As", "Ga", "As", "Ga", "As", "Ga", "As", "Ga", "As", "Ga", "As", "Ga", "As", "Ga", "As", "Ga", "As", "Ga", "As", "Ga", "As", "Ga", "As", "Ga", "As", "Ga", "As", "Ga", "As", "Ga", "As", "Ga", "As", "Ga", "As", "Ga", "As", "Ga", "As", "Ga", "As", "Ga", "As", "Ga", "As", "Ga", "As", "Ga", "As", "Ga", "As", "Ga", "As", "As", "As", "As", "As", "Ga", "Ga", "Ga", "Ga", "Ga", "As", "Ga", "Ga", "As", "As", "Ga", "As", "Pd", "Pd", "Ga", "Ga", "Ga", "As", "Ga", "As", "Pd", "Pd", "Pd", "Pd", "Pd", "Pd", "Pd", "Pd", "Pd", "Pd", "Pd", "Pd", "Pd", "Pd", "Pd", "Pd", "Ta", "Ta", "Ta", "Ta", "Ta", "Ta", "Ta", "Ta", "Pd", "Pd", "Pd", "Pd", "Pd", "Pd", "Pd", "Pd", "Pd", "Pd", "Pd", "Pd", "Pd", "Pd", "Pd", "Pd", "Ta", "Ta", "Ta", "Ta", "Ta", "Ta", "Ta", "Ta", "Pd", "Pd", "Pd", "Pd", "Pd", "Pd", "Pd", "Pd", "Pd", "Pd", "Pd", "Pd", "Pd", "Pd", "Pd", "Pd"], "cartesian_positions_angstrom": [[-4.501, -6.71, -16.246], [-5.44, -3.655, -16.173], [-3.469, -9.582, -16.23], [-6.445, -0.896, -16.237], [-6.971, -10.852, -16.21], [-7.975, -7.887, -16.203], [-1.959, -2.572, -16.208], [-8.957, -5.23, -16.194], [-0.758, -0.363, -14.884], [-9.198, -10.109, -14.907], [-4.127, -1.582, -14.829], [-5.713, -8.737, -14.844], [-10.366, -7.383, -14.83], [-7.677, -3.065, -14.853], [-3.307, -4.659, -14.856], [-6.522, -5.82, -14.754], [-8.935, -5.218, -13.453], [-8.009, -8.118, -13.452], [-6.985, -10.814, -13.335], [-1.963, -2.471, -13.305], [-3.519, -9.458, -13.359], [-6.423, -0.918, -13.361], [-5.335, -3.655, -13.228], [-4.541, -6.587, -12.707], [-0.668, -0.286, -12.442], [-9.292, -10.056, -12.397], [-10.173, -7.269, -12.351], [-3.08, -4.493, -12.357], [-7.594, -3.174, -12.35], [-6.98, -6.314, -12.217], [-4.199, -1.453, -12.238], [-5.803, -8.778, -12.238], [-0.99, -2.084, -10.663], [-6.024, -3.965, -10.134], [-4.311, -5.797, -10.268], [-2.038, -4.342, -10.009], [-9.913, -10.069, -9.993], [-6.031, -9.818, -9.97], [-7.893, -5.522, -9.957], [-3.888, -0.127, -9.992], [-0.013, 0.134, -9.868], [-10.005, -8.485, -8.066], [-2.046, -2.886, -8.01], [-6.019, -2.817, -8.007], [-6.0, -8.454, -7.96], [-4.003, -7.05, -8.099], [-8.001, -7.064, -8.042], [-8.049, -1.458, -7.988], [-3.989, -1.462, -7.968], [-8.019, -5.671, -6.015], [-10.024, -9.924, -6.015], [-4.01, -5.671, -6.015], [-6.015, -9.924, -6.015], [-4.01, 0.0, -6.015], [-6.015, -4.253, -6.015], [0.0, 0.0, -6.015], [-2.005, -4.253, -6.015], [-6.015, -2.835, -4.01], [-8.019, -7.088, -4.01], [-2.005, -2.835, -4.01], [-4.01, -7.088, -4.01], [-6.015, -8.506, -4.01], [-4.01, -1.418, -4.01], [-10.024, -8.506, -4.01], [-8.019, -1.418, -4.01], [-4.01, 0.0, -2.005], [-6.015, -4.253, -2.005], [0.0, 0.0, -2.005], [-2.005, -4.253, -2.005], [-4.01, -5.671, -2.005], [-6.015, -9.924, -2.005], [-8.019, -5.671, -2.005], [-10.024, -9.924, -2.005], [-6.015, -8.506, 0.0], [-4.01, -1.418, 0.0], [-10.024, -8.506, 0.0], [-8.019, -1.418, 0.0], [-2.005, -2.835, 0.0], [-4.01, -7.088, 0.0], [-6.015, -2.835, 0.0], [-8.019, -7.088, 0.0], [-4.01, -5.671, 2.005], [-6.015, -9.924, 2.005], [-8.019, -5.671, 2.005], [-10.024, -9.924, 2.005], [0.0, 0.0, 2.005], [-2.005, -4.253, 2.005], [-4.01, 0.0, 2.005], [-6.015, -4.253, 2.005], [-2.005, -2.835, 4.01], [-4.01, -7.088, 4.01], [-6.015, -2.835, 4.01], [-8.019, -7.088, 4.01], [-10.024, -8.506, 4.01], [-8.019, -1.418, 4.01], [-6.015, -8.506, 4.01], [-4.01, -1.418, 4.01], [0.0, 0.0, 6.015], [-2.005, -4.253, 6.015], [-4.01, 0.0, 6.015], [-6.015, -4.253, 6.015], [-8.019, -5.671, 6.015], [-10.024, -9.924, 6.015], [-4.01, -5.671, 6.015], [-6.015, -9.924, 6.015], [-4.021, -1.434, 7.959], [-8.055, -1.422, 8.0], [-3.996, -7.081, 8.053], [-7.931, -7.067, 8.072], [-2.036, -2.814, 7.936], [-6.053, -2.786, 7.933], [-5.938, -8.56, 8.082], [-9.96, -8.468, 8.085], [-3.909, 0.013, 9.902], [-2.126, -4.286, 9.852], [-7.993, -5.489, 9.995], [-4.109, -5.724, 10.134], [-9.908, -9.923, 10.115], [-5.9, -9.924, 10.171], [-0.343, -0.644, 10.301], [-6.108, -3.791, 10.159], [-5.974, -5.674, 11.712], [-3.753, -10.173, 11.746], [-8.512, -9.363, 12.093], [-6.923, -2.25, 11.96], [-4.876, -7.917, 12.136], [-3.484, -1.103, 12.113], [-2.297, -3.478, 12.116], [-9.133, -6.447, 12.182], [-1.039, -1.364, 12.876], [-6.21, -10.105, 13.083], [-3.498, -5.739, 13.061], [-4.71, -3.171, 13.092], [-8.044, -4.322, 13.043], [-5.694, -0.247, 13.021], [-7.199, -7.521, 13.236], [-10.538, -8.334, 13.25], [-3.741, -10.565, 14.571], [-5.94, -5.294, 14.57], [-6.942, -2.27, 14.55], [-3.408, -0.944, 14.568], [-2.264, -3.567, 14.598], [-8.517, -9.567, 14.626], [-4.875, -7.954, 14.652], [-9.237, -6.324, 14.658], [-4.646, -3.169, 15.896], [-6.124, -10.123, 15.921], [-3.604, -5.728, 15.939], [-5.666, -0.248, 15.91], [-8.072, -4.301, 15.937], [-10.578, -8.464, 15.976], [-1.083, -1.344, 15.938], [-7.156, -7.447, 15.99], [-4.855, -7.935, 17.377], [-9.289, -6.335, 17.343], [-5.976, -5.301, 17.323], [-3.418, -0.966, 17.299], [-3.749, -10.582, 17.326], [-8.47, -9.542, 17.324], [-2.295, -3.571, 17.325], [-6.87, -2.264, 17.272], [-10.509, -8.438, 18.769], [-7.228, -7.435, 18.76], [-3.592, -5.759, 18.729], [-1.018, -1.401, 18.721], [-5.652, -0.253, 18.755], [-6.153, -10.139, 18.721], [-8.06, -4.274, 18.767], [-4.702, -3.141, 18.711], [-8.406, -9.483, 20.124], [-4.863, -7.966, 20.126], [-9.339, -6.356, 20.137], [-6.854, -2.248, 20.122], [-3.371, -1.007, 20.097], [-3.832, -10.594, 20.111], [-5.899, -5.296, 20.111], [-2.346, -3.597, 20.114], [-10.53, -8.462, 21.529], [-7.215, -7.392, 21.509], [-3.596, -5.803, 21.524], [-1.03, -1.46, 21.508], [-5.628, -0.178, 21.486], [-6.162, -10.163, 21.506], [-8.049, -4.27, 21.514], [-4.697, -3.159, 21.489], [-8.411, -9.463, 22.94], [-4.902, -7.993, 22.915], [-9.284, -6.355, 22.976], [-6.8, -2.214, 22.963], [-3.424, -1.003, 22.902], [-3.79, -10.638, 22.89], [-5.941, -5.278, 22.925], [-2.33, -3.644, 22.899]]}}], "notes_on_the_results": {"notes": ["in 1 of its 3 cells the two crystals have mixed, so the interface isn't abrupt: the barrier there is that of the mixed layer found, and not of the contact's own crystal and face, and the interface energy includes the heat of that reaction, as far as this thin cell and short search let it go", "the search could add or remove atoms at the chemical potentials given, as if from a reservoir, and the interface energy includes what that gained; had the two crystals been their only source, with pure elements left over, the same cells would give 1.45 J/m², or less if those elements reacted in turn", "the calculated gap is 0.2 to 0.4 eV narrower than the measured one"]}, "run_times": ["structure search with the learned potential PET-MAD, 4 runs (96 to 193 atoms): 382 to 1,100 s each on 16 vCPUs (AMD EPYC).", "r²SCAN relaxation in our DFT code, 2 runs (96 to 144 atoms): 82 to 185 s each on 16 vCPUs (AMD EPYC).", "r²SCAN single point in our DFT code (96 atoms): 400 s on 16 vCPUs (AMD EPYC).", "r²SCAN single point in our DFT code, 2 runs (144 to 193 atoms): 165 to 316 s each on 60 vCPUs (AMD EPYC, Intel Xeon).", "r²SCAN relaxation in our DFT code (193 atoms): 412 s on 60 vCPUs (Intel Xeon)."]}